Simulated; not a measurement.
{"property": "binding of a point defect to a dislocation", "host": "GaP", "host_structure": "zinc-blende", "dislocation": "90° Shockley partial", "burgers_vector": "1/6⟨112⟩, 2.23 Å long", "line": "⟨110⟩", "glide_plane": "{111}", "core": "Ga core", "form": "glide set, with the double-period reconstruction", "defect": "Ti in place of Ga", "series": ["Substitutes for Ga, and its vacancy, at the 90° Shockley partial (Ga core; double period) in GaP, by defect", "Ti in place of Ga at the dislocations of GaP, by dislocation"], "definition": "The defect's energy in the perfect crystal less that at its best place found at the core, each over the same cell without it, so that a positive value means attraction. The defect is defined by the atoms added and removed, and may take any shape. The main value has the Fermi level at the middle of each method's own gap, and on each side the charge that HSE06 makes stable there, among those found. The cores' own bands keep their filling.", "cell": "A periodic cell of 576 atoms, 15.4 Å long along the line, has two straight dislocations of opposite sign, joined by a ribbon of intrinsic stacking fault. Each lies 19 Å from the nearest other, and the cell was strained to cancel its mean stress, except along the line. The two cores are chemically unlike, and can carry opposite charges, which shifts each one's electrostatic potential. One dislocation takes the defect.", "method": "Plane-wave PAW DFT in our DFT code, at 0 K, with no vibrations or spin–orbit coupling. Every run has a cutoff of 330 eV (the middle of its fade, and below the program's default for many elements) and Gaussian smearing of 0.01 eV. r²SCAN relaxed the structures, at its own lattice. The values in HSE06 and a dielectric-dependent r²SCAN hybrid (10.7% exact exchange, which is 1/ε∞ in r²SCAN) are single points on those. Each supercell's energy follows our DFT code's search for lower electronic states, magnetic ones included. The reference is a perfect supercell of 576 atoms with the same length along the line. Forces are under 0.02 eV/Å, at the k-point (¼, ¼, ¼). Charged cells have Kumagai and Oba's correction, with r²SCAN's static permittivity (a mean of 11.4), and the two cells are aligned by the potential at the atoms farthest from the cores. A charge counts only where our own test finds its carriers bound to the defect, and not spread through the cell or along a core. A carrier that only a hybrid's own relaxation would trap is missed.", "search": "At the core the learned potential PET-MAD made 64 relaxations, from unlike sites and from random leaps. At each charge of the main search another learned potential relaxed 44 starts. DFT relaxed 25 structures: the lowest of those and some sites picked for their strain or bonding, and at other charges its own lowest and some with a bond opened, and some for their likeness to the crystal's best. The perfect crystal was searched likewise, with 3 in DFT.", "known_errors": "This kind of calculation missed its small check against measurements. In Si, r²SCAN binds neutral O 44% and neutral B 90% more strongly than measured, and neutral Au 53% more weakly, though measurements average over sites. A weaker check of sites, mostly against images of nitride alloys, passed with 9 of 10: in eight cases in GaN, AlN and diamond (four from one experiment) r²SCAN puts the solute on the observed side of the core, as its size alone would, and in GaN it picks the dislocation that gathers more Al, but not the one that gathers more Mg. Binding energies in other hosts, and the charge levels, are unchecked. In 15 repeats, a cell with 1.8 times the atoms changed r²SCAN's binding by 0.025 eV (3%) on average, and by up to 0.08 eV (20%) for a charged dopant in GaAs. In 5, a longer line changed it by 0.016 eV (1%) on average. In 29 random cases, two searches from different seeds, one twice as wide and neither with exchanges of atoms, gave main values within 0.05 eV in 25. For a vacancy and an interstitial in SiC they differed by 0.6 and 0.7 eV (19 and 66%). In 6 cases the energy at some charge differed by over 0.1 eV, so the other charges and the levels are less sure. On 67 bindings in 14 semiconductors, r²SCAN in VASP differed by 0.024 eV (2%) on average, and at most by 0.18 eV (43%), for Cu in InP. That leaves out five in which VASP ended in another spin state, and those in which it gave no value. In 58 tests of r²SCAN, PBEsol and RPBE on small cells, these settings gave forces within 0.5% of those at 600 eV with the default cores.", "charge": {"at_the_core": 0, "in_the_perfect_crystal": 0}, "binding_energy_eV": {"r²SCAN": 0.53, "HSE06": 0.52, "dielectric-dependent r²SCAN hybrid": 0.54}, "by_charge": {"+3": {"r²SCAN at the core": "4 P at 2.37–2.43 Å, 0.0 μB, but not stable while the clean core is neutral, so the core itself may hold these carriers", "r²SCAN in the perfect crystal": "not calculated"}, "+2": {"r²SCAN at the core": "4 P + 2 Ga at 2.44–2.88 Å, 1.0 μB", "r²SCAN in the perfect crystal": "not calculated"}, "+1": {"r²SCAN at the core": "4 P at 2.37–2.44 Å, 0.0 μB", "r²SCAN in the perfect crystal": "4 P at 2.39 Å, 0.0 μB"}, "0": {"r²SCAN at the core": "4 P at 2.41–2.51 Å, 1.0 μB", "r²SCAN in the perfect crystal": "4 P at 2.42 Å, 1.0 μB", "binding_eV": {"r²SCAN": 0.53, "HSE06": 0.52}}, "−1": {"r²SCAN at the core": "changes the other dislocation's bonds, probably by passing carriers to it", "r²SCAN in the perfect crystal": "4 P at 2.43–2.44 Å, 2.0 μB"}}, "charge_levels": {"about": "Transitions between the charges that count, in eV above the perfect crystal's valence edge, so with no shallow, hydrogen-like ones. HSE06 has only the charges that r²SCAN makes stable, or nearly so, in or near its gap, at the core or in the crystal. The core's are given only within the window in which the clean core stays neutral, as judged by the clean array's bands and by opening a bond to trap two carriers.", "r²SCAN": {"crystal's_gap": 1.85, "in_the_perfect_crystal": {"+1/0": 0.57, "0/−1": 1.27}, "window": [0.45, 1.27], "at_the_core": {"+1/0": 0.75}, "binding_eV_with_the_Fermi_level_at_the_window's_ends": [0.53]}, "HSE06": {"crystal's_gap": 2.23, "in_the_perfect_crystal": {"+1/0": 0.57, "0/−1": 1.56}, "window": [0.75, 1.72], "at_the_core": {"+2/0": 0.82}, "binding_eV_with_the_Fermi_level_at_the_window's_ends": [0.36]}}, "by_place": {"about": "r²SCAN's binding at each unlike place that it relaxed, with the charge 0 there and in the perfect crystal.", "columns": ["x from the core's middle (Å)", "y", "the clean site's volume (% over the crystal's)", "nearest atoms", "binding (eV)"], "rows": [[-0.2, -2.4, 7.1, "4 P at 2.41–2.51 Å", 0.53], [0.0, -2.4, 5.9, "4 P at 2.41–2.55 Å", 0.42], [-3.0, 0.6, -2.7, "4 P at 2.40–2.48 Å", 0.2], [8.8, -8.9, 0.0, "4 P at 2.42–2.43 Å", 0.01, "between the dislocations"], [2.0, 3.6, -5.1, "4 P at 2.38–2.44 Å", -0.03], [-0.6, 0.7, 1.6, "3 P + 1 Ga at 2.38–2.61 Å", -0.1]]}, "structures_in_r²SCAN": {"about": "Of the main states. Atoms are given in Å from the guest, with z along the line, and at the core y normal to {111}. The crystal's nearest neighbours are 2.36 Å apart. A Löwdin charge depends on its basis, and suits only a comparison of the two places.", "clean_core": {"period_ang": 7.71, "in_7.71_ang_of_line": {"rings_of_3_4_5_or_7_atoms": {"5": 4, "7": 8}, "atoms_without_their_four_usual_neighbours": {"Ga bonded to 1 Ga and 3 P": 4}}, "shortest_and_longest_bonds_ang": {"Ga–P": [2.31, 2.51], "Ga–Ga": [2.46, 2.46]}, "least_and_greatest_bond_angle_deg": [93, 137]}, "at_the_core": {"ang_from_the_core's_middle": 2.4, "side": "away from the extra half-plane (stretched)", "clean_site's_Voronoi_volume_percent_over_the_crystal's": 7.1, "clean_site's_neighbours": {"P": 4}, "nearest_atoms": "4 P at 2.41–2.51 Å", "ang_off_its_site": 0.11, "host_atoms_that_moved_over_0.3_bonds": 0, "Lowdin_charge_e": 0.94, "moment_added_to_the_cell_muB": 1.0, "guest's_Hirshfeld_moment_muB": 0.9, "atoms": ["Ti 0.00 0.00 0.00", "P -0.81 2.25 -0.31", "P -2.31 -0.88 0.08", "P 1.36 -0.85 -1.88", "P 1.38 -0.89 1.90", "Ga 0.67 3.12 1.33", "Ga 0.30 -0.08 3.84", "Ga 0.30 -0.06 -3.87", "Ga -2.18 -3.25 0.08", "Ga -3.47 -0.11 -1.85", "Ga 1.26 -3.24 -1.87", "Ga -3.44 -0.09 2.04", "Ga 1.27 -3.26 1.96", "Ga -0.56 3.18 -2.52", "Ga 3.66 -0.11 -1.85", "Ga 3.70 -0.14 1.99"]}, "in_the_perfect_crystal": {"nearest_atoms": "4 P at 2.42 Å", "ang_off_its_site": 0.0, "host_atoms_that_moved_over_0.3_bonds": 0, "Lowdin_charge_e": 0.92, "moment_added_to_the_cell_muB": 1.0, "guest's_Hirshfeld_moment_muB": 0.82, "relaxation_volume_from_the_cell's_pressure_ang3": 5.9, "atoms": ["Ti 0.00 0.00 0.00", "P -0.02 2.42 0.00", "P 1.16 -0.82 -1.97", "P 1.16 -0.82 1.97", "P -2.29 -0.79 0.00", "Ga 0.00 0.00 3.86", "Ga 0.00 0.00 -3.86", "Ga 2.23 3.15 0.00", "Ga -2.23 -3.16 0.00", "Ga -1.13 3.18 -1.94", "Ga -1.13 3.18 1.94", "Ga -3.37 0.00 -1.94", "Ga -3.37 0.00 1.94", "Ga 3.37 -0.01 -1.94", "Ga 3.37 -0.01 1.94", "Ga 1.13 -3.17 1.94", "Ga 1.13 -3.17 -1.94"]}}, "run_times": ["r²SCAN relaxation of the host alone in the dipole's cell, with a search for lower electronic states, in our DFT code (576 atoms): 44 s on one H200.", "a search of a defect's sites and shapes, with the learned potential PET-MAD, 2 runs (576 atoms): 205 to 268 s each on 16 vCPUs (AMD EPYC 9755).", "r²SCAN relaxation of the defect in the dipole's cell, with a search for lower electronic states, in our DFT code, 25 runs (576 atoms): 75 to 254 s each on one H100.", "relaxations with a learned potential, and not DFT, 8 runs (576 atoms): 4 to 8 s each on one shared H100.", "r²SCAN relaxation of the host after the guest has left, in the dipole's cell, with a search for lower electronic states, in our DFT code, 3 runs (576 atoms): 46 to 68 s each on one H100.", "HSE06 single point of the defect in the dipole's cell, with a search for lower electronic states, in our DFT code, 5 runs (576 atoms): 117 to 326 s each on one H100.", "HSE06 single point of the host alone in the dipole's cell, with a search for lower electronic states, in our DFT code (576 atoms): 79 s on one H200.", "r²SCAN relaxation of carriers that the clean core traps, in the dipole's cell, with a search for lower electronic states, in our DFT code, 2 runs (576 atoms): 54 to 75 s each on one H200.", "HSE06 single point of carriers that the clean core traps, in the dipole's cell, with a search for lower electronic states, in our DFT code (576 atoms): 81 s on one H200.", "dielectric-dependent r²SCAN hybrid single point of the defect in the dipole's cell, with a search for lower electronic states, in our DFT code (576 atoms): 249 s on one H100.", "dielectric-dependent r²SCAN hybrid single point of the host alone in the dipole's cell, with a search for lower electronic states, in our DFT code (576 atoms): 105 s on one H200.", "r²SCAN relaxation of the host alone in the perfect supercell, with a search for lower electronic states, in our DFT code (576 atoms): 35 s on one H200.", "r²SCAN relaxation of the defect in the perfect supercell, with a search for lower electronic states, in our DFT code, 3 runs (576 atoms): 80 to 112 s each on one H100.", "HSE06 single point of the defect in the perfect supercell, with a search for lower electronic states, in our DFT code, 3 runs (576 atoms): 114 to 627 s each on one H100.", "HSE06 single point of the host alone in the perfect supercell, with a search for lower electronic states, in our DFT code (576 atoms): 79 s on one H200.", "dielectric-dependent r²SCAN hybrid single point of the defect in the perfect supercell, with a search for lower electronic states, in our DFT code (576 atoms): 285 s on one H100.", "dielectric-dependent r²SCAN hybrid single point of the host alone in the perfect supercell, with a search for lower electronic states, in our DFT code (576 atoms): 112 s on one H200."]}